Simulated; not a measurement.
{"formula": "Al2TiBr8", "space_group": "Pnnm", "property": "orbital make-up of the electronic states", "method": {"name": "r²SCAN+U+rVV10 (U = 1.4 eV on Ti), with Löwdin's projections of the states", "program": "our DFT code", "known_error": "In our tests on eleven compounds of Cr to Ni, VASP's U, which acts on other orbitals than our DFT code's, gave the d states 1 to 9 points more of the valence edge, in one made the lowest empty state another band's, and moved the d states' centre up by up to 0.4 eV and the anion's p down by up to 0.6 in the five where those were compared, while another choice of orbitals often changes a share by 10 to 60% of itself."}, "notes": ["Our DFT code projects the states on free atoms' orbitals, made orthogonal by Löwdin's method, and our own script averages over energy, so counts and shares are approximate.", "A shell's centre is the mean energy of the middle 80% of its filled states, over all its element's atoms, and its marks are the means around their 10% and 90% points. Its count includes its share of the bonds, so a formally empty shell has one too.", "Energies are from the valence-band top, and states are counted down to −17 eV. A shell may have gaps between its marks, so its centre is a mean and needn't be a level. Weight in a distant band can pull a mark far out, and the centre too.", "The U lowers the filled states of the shell that it acts on and raises the empty ones, so these figures depend on its size.", "The shares of the highest filled and the lowest empty state are means over any states that are degenerate with them. Those within 0.3 eV can differ, since a flatter band nearby can outweigh that state.", "The rest of the states lies in shells that aren't named, such as most elements' outer s, or in no orbital, as between the atoms. Most metals' empty p shells aren't projected on, so their neighbours' counts and shares take in part of that weight.", "These states are calculated without spin–orbit coupling, which would split Br 4p.", "The remaining notes are on the crystal's structure and ground state.", "In our tests on five chlorides and bromides, the gap in r²SCAN with a U was up to 1.5 eV too narrow.", "r²SCAN+U+rVV10 can choose the wrong magnetic order, or give one to a crystal that really has none."], "caution": "The crystal's structure or ground state is in some doubt; see the notes after the results.", "values": {"filled_shells": {"Al 3p": {"electrons_per_atom": 1.6, "centre_eV": null, "lower_mark_eV": null, "upper_mark_eV": -3.4}, "Ti 3d": {"electrons_per_atom": 2.6, "centre_eV": -1.0, "lower_mark_eV": -4.5, "upper_mark_eV": 0.0}, "Br 4p": {"electrons_per_atom": 5.4, "centre_eV": -3.22, "lower_mark_eV": -5.1, "upper_mark_eV": -1.9}}, "shares_within_0.3_eV_of_the_valence_band_top_percent": {"Ti 3d": 87, "Br 4p": 11, "the rest": 2}, "shares_within_0.3_eV_of_the_conduction_band_bottom_percent": {"Ti 3d": 92, "Br 4p": 4, "Al 3p": 1, "the rest": 2}, "shares_of_the_highest_filled_state_percent": {"Ti 3d": 84, "Br 4p": 14, "Al 3p": 1, "the rest": 1}, "shares_of_the_lowest_empty_state_percent": {"Ti 3d": 92, "Br 4p": 4, "Al 3p": 2, "the rest": 2}}, "structure": {"cell": {"a": 6.307, "b": 13.264, "c": 8.048}, "sites": [["Al", "4g", 0.3974, 0.1786, 0], ["Ti", "2a", 0, 0, 0], ["Br", "4g", 0.2323, 0.8247, 0], ["Br", "4g", 0.2803, 0.3398, 0], ["Br", "8h", 0.2376, 0.5874, 0.2747]], "relaxed_in": "r²SCAN+U+rVV10 (U = 1.4 eV on Ti)", "starting_structure": "a measured one from the Crystallography Open Database"}, "ground_state": {"method": "r²SCAN+U+rVV10", "program": "our DFT code", "energy_above_hull_meV_per_atom": 0, "magnetic_order": "antiferromagnetic"}, "notes_on_the_results": {"notes": ["Part of Al 3p lies far down, among the s bands, which pull its lower mark down to −15.7 eV, and can pull its centre too, which comes out at −8.17 eV, so neither is given as a value.", "The remaining notes are on the crystal's structure and ground state.", "The crystal's relaxation began in space group Pnn2 with 22 atoms in the primitive cell, and ended within 0.03 Å of the higher symmetry of space group Pnnm.", "The electrons with a U may settle in several states, and this is the lowest that a search found in this cell."]}, "run_times": {"this_property": ["Our DFT code, r²SCAN+U+rVV10 single point with density of states (44 atoms, 3×3×3 k-mesh, 180-point k-mesh for the density of states, spin-polarised): 4.4 min on 16 vCPUs (AMD EPYC)."]}}